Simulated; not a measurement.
{"title": "Selective deposition: binding and first reactions of ZnEt₂ [diethylzinc] on amorphous HfO₂ with 6.7 OH per nm²", "notation": "A star marks what is bound to the surface. Et is ethyl.", "series": [{"series": "Selective deposition: ZnEt₂ [diethylzinc] on each surface", "what_changes": "the surface"}, {"series": "Selective deposition: each precursor on amorphous HfO₂ with 6.7 OH per nm²", "what_changes": "the precursor"}], "method": {"slab": "The slab was cut from a glass that the learned potential PET-MAD-S 1.6 quenched from the melt, and that r²SCAN+rVV10 relaxed to zero stress. Its lower part is held, and carries three split water molecules. That potential placed the water, and annealed the slab, and r²SCAN+rVV10 then chose among several forms. For this record DFT relaxed all but the 49 held atoms of the slab's 105 (Hf₂₈H₁₄O₆₃), in a periodic cell of 11.05 by 10.82 Å at 92° (1.19 nm²) that is 35 Å high.", "dft": "Plane-wave PAW DFT, with a cutoff of 540 eV (around which the plane waves fade out), the Γ point alone, Gaussian smearing of 0.01 eV and a dipole correction. Each gas is one molecule in a box, at the same cutoff. Structures were converged on r²SCAN+rVV10's own forces, to 0.03 eV/Å unless a doubt says otherwise, by our optimiser, in which a learned potential only chooses the next point. Each energy is then a single point with a search for lower electronic states, magnetic ones included. The values in HSE06-D3(BJ), optB88-vdW, rev-vdW-DF2 and ωB97M-V are such single points on r²SCAN+rVV10's structures, and not those methods' own minima or saddles.", "search_for_poses": "Poses of the whole molecule were proposed by the learned potential PET-MAD-S 1.6.0 and another learned potential, from 240 starts and by brief heating. DFT relaxed 6 of the lowest. The bound state is the lowest that stayed whole, of those and of the reactions' own starts, and a lower one may exist.", "search_for_reactions": "The sorts of reaction were chosen by rule, from the molecule's groups and the face's sites. Each was searched with the potential PET-MAD (PET-MAD-S 1.6, learned from r²SCAN without spin), with D3(BJ) added, from many docked starts at a few sites of each kind and from the lowest poses, by climbing from half-made bonds and by driving them. A second search with a learned potential proposed further paths. DFT followed the likeliest paths of the likeliest sorts, going by their tops and by how firmly their products are held. A product is its own path's, and a lower one may lie at another site. A saddle has a negative curvature in DFT, and was followed down on both sides. No barrier was searched for between the gas, the bound state and a path's own start. A lower path, or another reaction altogether, may exist.", "warnings": "The optimiser's points go through the program's interface for dynamics, which can warn of a trajectory's energy whenever the search jumps to an unrelated structure. A real change of electronic state at a given structure shows against its single point, and is then listed as a doubt.", "states": "All of these are r²SCAN+rVV10's, unless a key names another method. An atom's number is its place in the cell, and a bonded neighbour is any atom within about 1.3 times the sum of the covalent radii, which at a saddle can be a mere contact. Energies count from the surface before the step, with any arriving gas far away. An imaginary wavenumber is from DFT's curvature along a direction that the optimiser's model gave, so its size is a lower limit. A slab's gap and edges are those of the whole thin slab at its k-points, surface states and underside included, so they aren't the material's own. Where a molecule has no bound empty level, its LUMO is a state of its box. The dipole is the whole cell's, and is positive where its positive end is on top. Lists of vibrations hold the other atoms still, and so can give a smaller imaginary one. Positions are those of the molecule and the atoms that hold it, with the vacuum along +z."}, "known_errors": ["This method's transition states missed our check against measurements: r²SCAN+rVV10 put 18 of 19, mostly of small molecules on silicon and metals, lower against the gas than experiments do, and was off by 0.38 eV on average (76% of their mean size, or 3.7 decades in a rate at 250 °C), and rev-vdW-DF2 by 0.30 eV (59%). A second check judged r²SCAN+rVV10's mean errors by pass marks that we fixed beforehand. Its measurements are mostly of small molecules, and its desorptions mostly of weakly bound ones, near 200 K. The 55 free-energy barriers to desorption from metals were 22% off, mostly too high, which passes, but is no better than guessing one value for all (rev-vdW-DF2 was 30% off, mostly too low, and misses). Without Au and Ag r²SCAN+rVV10's error is 32%, which would miss. The 31 on bare oxides and graphite were 18% off, which passes (rev-vdW-DF2 was 29% off, and misses). The 20 prefactors of desorption were 1.5 decades off, mostly too high, which only just passes, but is no better than guessing one value for all. The 16 free-energy barriers to a first reaction on metals were 26% off, mostly too low, which misses (rev-vdW-DF2 was 26% off, mostly too low, and misses). The 14 free-energy barriers to a layer's decomposition on metals were 51% off, mostly too high, which misses, and is no better than guessing one value for all (rev-vdW-DF2 was 50% off, and misses). The worst was four times too high, in a perfect layer that left its fragments no free site, and 3 more layers gave no value. The 10 chances that a precursor reacts at a collision were 4.2 decades off, too high in 8, which misses, and is no better than guessing one value for all (rev-vdW-DF2 was 4.0 decades off, too high in 8, and misses). About half of those references are our estimates from the dose that saturates a face, whereas the calculation is for its best site. The 12 chances that H₂ or CH₄ reacts at a collision with a metal were 1.6 decades off, too high in 12, which passes (rev-vdW-DF2 was 1.0 decades off, too high in 10, and passes). The 43 full layers' densities were 27% off, which misses. On metals the outcome was right for 42 of 43 molecules that react on heating, and 18 of 27 that leave whole, which misses. Another 5 of its slowest cases hadn't ended. No rate was checked for a precursor of Mo, Ru or Hf, on a native oxide, or for any precursor on a layer.", "In r²SCAN+rVV10, 39 bound states moved by 0.02 eV on average (1% of the binding), and by 0.2 eV at most. The tops of 34 fastest reactions moved by 0.11 eV (11% of the barrier): four were lower by 0.1 to 0.5 eV, and three were higher, the worst by 0.8 and 1.2 eV. Once a slower reaction's top fell by 0.5 eV, which made it the fastest. Both searches share their potentials and their rules for sites, so they can miss the same path.", "Outside the rates, energies are electronic ones, extrapolated to no smearing, with no zero-point, thermal or entropy terms and no spin–orbit coupling. They hold for this slab and coverage, and the slab's size wasn't varied for this case.", "The face is one ideal slab, without steps, defects or impurities other than any that its description names, and it carries one such molecule in each cell.", "These are calculated steps on ideal slabs, and no forecast of whether or where a film grows, even where the methods agree. A rule that we built on such steps called 22 of 50 published cases of selective deposition rightly (44%), where always saying “no selectivity” gets 25."], "doubts": ["This is one patch of 1.2 nm² of one glass, whose sites differ from each other and from other patches'."], "binding": {"value": {"quantity": "adsorption energy, which is negative where it binds. With its sign turned it's the barrier to desorption, if none lies in the way of adsorption", "eV": {"r²SCAN+rVV10": -1.06, "HSE06-D3(BJ)": -1.16, "optB88-vdW": -1.0, "rev-vdW-DF2": -0.75, "ωB97M-V": -1.09}, "agreement": "The slab's 5 methods with dispersion agree on the sign, and span 0.41 eV, or 39% of r²SCAN+rVV10's value."}, "relaxed_poses_above_the_lowest_in_r²SCAN+rVV10_eV": "0.00, 0.00, 0.05, 0.07, 0.07, 0.08. These are the relaxations' own energies, before any search for a lower magnetic state.", "held_by": "1 bond between its Zn and the face's Hf", "shortest_distances_Å": {"its Zn to the face's Hf": 3.29}, "states": {"the surface alone": {"bonded_neighbours_Å": {"Hf71": "O100 2.00, O56 2.04, O80 2.06, O70 2.12, O67 2.20, O61 2.25", "O100": "H101 0.97, Hf71 2.00"}, "bader_charges_e": {"Hf71": 2.71, "O100": -1.28}, "gap_eV": {"r²SCAN+rVV10": 4.29, "HSE06-D3(BJ)": 5.31}, "band_edges_from_the_vacuum_eV": {"r²SCAN+rVV10": {"highest_filled": -5.69, "lowest_empty": -1.4}, "HSE06-D3(BJ)": {"highest_filled": -6.39, "lowest_empty": -1.07}}, "dipole_e_Å": 0.45}, "the free molecule": {"bonded_neighbours_Å": {"Zn106": "C108 1.93, C115 1.93"}, "bader_charges_e": {"Zn106": 0.78}, "homo_lumo_gap_eV": {"r²SCAN+rVV10": 5.15, "HSE06-D3(BJ)": 5.59}}, "the bound molecule": {"bonded_neighbours_Å": {"Hf71": "O100 2.01, O80 2.06, O56 2.08, O70 2.10, O61 2.17, O67 2.17, Zn106 3.29", "O100": "H101 0.98, Hf71 2.01", "Zn106": "C115 1.95, C108 1.98, Hf71 3.29"}, "bader_charges_e": {"Hf71": 2.71, "O100": -1.29, "Zn106": 0.86, "sum over the atoms from the gas": -0.04}, "gap_eV": {"r²SCAN+rVV10": 3.49, "HSE06-D3(BJ)": 4.38}, "dipole_e_Å": 0.21}}, "vibrations": {"method": "r²SCAN+rVV10, harmonic, with imaginary wavenumbers written as negative", "moving_atoms": "C4H10Zn", "zero_point_energy_less_the_reactants_eV": 0.01, "wavenumbers_per_cm": [3062, 3061, 3040, 3034, 3019, 3018, 2984, 2977, 2945, 2931, 1491, 1481, 1467, 1467, 1451, 1442, 1390, 1384, 1250, 1246, 1190, 1176, 1017, 1005, 957, 948, 929, 911, 655, 604, 550, 461, 281, 246, 218, 204, 160, 121, 97, 89, 82, 78, 62, 50, 39]}, "positions_Å": "O56 6.74 6.88 13.46; O61 8.29 4.73 14.77; O67 7.91 8.73 14.90; O70 5.82 5.43 15.76; Hf71 7.49 6.65 15.38; O80 9.52 6.82 15.63; O100 7.15 7.17 17.30; H101 6.40 6.75 17.76; Zn106 9.04 6.04 18.21; C107 9.24 3.06 17.71; C108 8.28 4.22 18.02; H109 8.75 2.08 17.74; H110 9.67 3.16 16.71; H111 10.08 3.01 18.42; H112 7.79 4.03 18.99; H113 7.50 4.24 17.27; C114 9.64 8.89 18.49; C115 10.20 7.50 18.79; H116 8.76 9.11 19.10; H117 10.37 9.69 18.67; H118 9.31 8.99 17.45; H119 11.16 7.37 18.26; H120 10.43 7.41 19.85"}, "reactions": [{"sort": "exchange of its Et with the face's O–H", "equation": "O–H* + ZnEt₂ → O–ZnEt* + C₂H₆", "reacting_bonds": {"where_the_path's_search_began": "at an OH bonded to two Hf, with that group's own hydrogen", "bonds_to_form": ["H99–C115", "Zn106–O72"], "bonds_to_break": ["O72–H99", "Zn106–C115"]}, "outcome": "One saddle was found on the path. The product has a lower form, which a learned potential found and DFT relaxed, and the way to it wasn't calculated.", "values": [{"quantity": "barrier, from the bound molecule to the highest saddle", "eV": {"r²SCAN+rVV10": 0.61, "HSE06-D3(BJ)": 0.71, "optB88-vdW": 0.7, "rev-vdW-DF2": 0.57, "ωB97M-V": 0.83}, "agreement": "The slab's 5 methods with dispersion span 0.26 eV, or 43% of r²SCAN+rVV10's value."}, {"quantity": "energy of the highest saddle, from the reactants apart", "eV": {"r²SCAN+rVV10": -0.45, "HSE06-D3(BJ)": -0.46, "optB88-vdW": -0.31, "rev-vdW-DF2": -0.18, "ωB97M-V": -0.27}, "agreement": "The slab's 5 methods with dispersion agree on the sign, and span 0.28 eV, or 62% of r²SCAN+rVV10's value."}, {"quantity": "reaction energy with all the products on the surface, from the reactants apart", "eV": {"r²SCAN+rVV10": -2.24, "HSE06-D3(BJ)": -2.28, "optB88-vdW": -2.09, "rev-vdW-DF2": -1.87, "ωB97M-V": -2.22}, "agreement": "The slab's 5 methods with dispersion agree on the sign, and span 0.41 eV, or 18% of r²SCAN+rVV10's value."}, {"quantity": "reaction energy with the by-product in the gas, from the reactants apart", "eV": {"r²SCAN+rVV10": -1.92, "HSE06-D3(BJ)": -1.97, "optB88-vdW": -1.78, "rev-vdW-DF2": -1.64, "ωB97M-V": -1.89}, "agreement": "The slab's 5 methods with dispersion agree on the sign, and span 0.33 eV, or 17% of r²SCAN+rVV10's value."}, {"quantity": "the same, with the product in its settled form", "eV": {"r²SCAN+rVV10": -2.03, "HSE06-D3(BJ)": -2.07, "optB88-vdW": -1.88, "rev-vdW-DF2": -1.72, "ωB97M-V": -2.01}, "agreement": "The slab's 5 methods with dispersion agree on the sign, and span 0.35 eV, or 17% of r²SCAN+rVV10's value."}, {"quantity": "desorption energy of the by-product, which includes the surface's relaxation afterwards, with no barrier searched for", "eV": {"r²SCAN+rVV10": 0.31, "HSE06-D3(BJ)": 0.31, "optB88-vdW": 0.3, "rev-vdW-DF2": 0.23, "ωB97M-V": 0.33}, "agreement": "The slab's 5 methods with dispersion agree on the sign, and span 0.10 eV, or 32% of r²SCAN+rVV10's value."}], "states": [{"state": "the path's start", "is": "a minimum", "energy_eV": -0.78, "lengths_Å": {"H99–C115": 2.16, "Zn106–O72": 2.99, "O72–H99": 0.97, "Zn106–C115": 1.98}, "bonded_neighbours_Å": {"O72": "H99 0.97, Hf74 2.12, Hf55 2.17", "H99": "O72 0.97", "Zn106": "C108 1.95, C115 1.98, O103 2.20", "C115": "H120 1.10, H119 1.10, C114 1.53, Zn106 1.98"}, "bader_charges_e": {"O72": -1.33, "H99": 0.6, "Zn106": 0.87, "C115": -0.34, "sum over the atoms from the gas": -0.03}, "gap_eV": {"r²SCAN+rVV10": 3.29, "HSE06-D3(BJ)": 4.18}, "dipole_e_Å": 0.02, "other_bonds_since_the_reactants": "O103–Zn106 formed"}, {"state": "the saddle", "is": "a saddle", "energy_eV": -0.45, "lengths_Å": {"H99–C115": 1.45, "Zn106–O72": 2.64, "O72–H99": 1.21, "Zn106–C115": 2.11}, "angles_deg": {"O72–H99–C115": 170, "Zn106–C115–H99": 62, "H99–O72–Zn106": 42, "C115–Zn106–O72": 67}, "imaginary_wavenumber_per_cm": 1017, "bonded_neighbours_Å": {"O72": "H99 1.21, Hf74 2.05, Hf55 2.12", "H99": "O72 1.21, Zn106 1.92", "Zn106": "H99 1.92, C108 1.94, C115 2.11, O103 2.02", "C115": "H119 1.10, H120 1.10, C114 1.53, Zn106 2.11"}, "bader_charges_e": {"O72": -1.32, "H99": 0.46, "Zn106": 0.98, "C115": -0.38}, "gap_eV": {"r²SCAN+rVV10": 3.94, "HSE06-D3(BJ)": 4.81}, "dipole_e_Å": 0.27, "other_bonds_since_the_reactants": "O103–Zn106 formed"}, {"state": "the path's end", "is": "a minimum", "energy_eV": -2.24, "lengths_Å": {"H99–C115": 1.1, "Zn106–O72": 1.91, "O72–H99": 3.51, "Zn106–C115": 3.68}, "bonded_neighbours_Å": {"O72": "Zn106 1.91, Hf74 2.03, Hf55 2.13", "H99": "C115 1.10", "Zn106": "O72 1.91, O103 2.02, C108 1.93", "C115": "H120 1.09, H119 1.09, H99 1.10, C114 1.52"}, "bader_charges_e": {"O72": -1.34, "H99": -0.03, "Zn106": 1.04, "C115": 0.03}, "gap_eV": {"r²SCAN+rVV10": 4.29, "HSE06-D3(BJ)": 5.25}, "dipole_e_Å": 0.35, "other_bonds_since_the_reactants": "O103–Zn106 formed"}, {"state": "the surface after the step", "is": "a minimum", "lengths_Å": {"Zn106–O72": 1.97}, "bonded_neighbours_Å": {"O72": "Zn106 1.97, Hf74 2.02, Hf55 2.09", "Zn106": "C108 1.94, O72 1.97, O103 1.99"}, "bader_charges_e": {"O72": -1.33, "Zn106": 1.03}, "gap_eV": {"r²SCAN+rVV10": 4.3, "HSE06-D3(BJ)": 5.28}, "band_edges_from_the_vacuum_eV": {"r²SCAN+rVV10": {"highest_filled": -5.87, "lowest_empty": -1.57}, "HSE06-D3(BJ)": {"highest_filled": -6.51, "lowest_empty": -1.23}}, "dipole_e_Å": 0.36, "other_bonds_since_the_reactants": "O103–Zn106 formed"}, {"state": "the leaving gas", "is": "a molecule of C₂H₆", "lengths_Å": {"H99–C115": 1.09}, "bonded_neighbours_Å": {"H99": "C115 1.09", "C115": "H120 1.09, H99 1.09, H119 1.09, C114 1.52"}, "bader_charges_e": {"H99": -0.02, "C115": 0.06}, "homo_lumo_gap_eV": {"r²SCAN+rVV10": 8.37, "HSE06-D3(BJ)": 8.78}}, {"state": "the settled product", "bonded_neighbours_Å": {"O72": "Zn106 1.95, Hf74 2.02, Hf55 2.10", "Zn106": "C108 1.94, O72 1.95, O103 2.00"}, "bader_charges_e": {"O72": -1.34, "Zn106": 1.04}, "gap_eV": {"r²SCAN+rVV10": 4.3, "HSE06-D3(BJ)": 5.33}, "dipole_e_Å": 0.37}], "vibrations_at_its_top": {"method": "r²SCAN+rVV10, harmonic, with imaginary wavenumbers written as negative", "moving_atoms": "C4H12OZn", "zero_point_energy_less_the_reactants_eV": -0.06, "wavenumbers_per_cm": [3341, 3090, 3067, 3054, 3045, 3041, 3028, 3008, 2990, 2985, 2924, 1527, 1497, 1495, 1493, 1486, 1450, 1423, 1398, 1390, 1278, 1256, 1231, 1196, 1180, 1015, 1014, 1005, 970, 958, 934, 900, 733, 668, 624, 542, 496, 432, 406, 306, 254, 239, 229, 209, 174, 120, 108, 89, 73, 64, 49, 38, -8, -1012]}, "positions_Å": {"the saddle": "Hf55 4.22 4.71 16.76; O72 5.07 2.91 17.48; Hf74 4.90 1.44 16.05; H99 5.97 3.03 18.28; O103 5.16 5.52 18.42; Zn106 5.49 4.09 19.80; C107 2.82 4.49 20.80; C108 4.22 4.10 21.27; H109 2.42 3.77 20.07; H110 2.10 4.55 21.62; H111 2.82 5.47 20.30; H112 4.19 3.12 21.76; H113 4.56 4.80 22.04; C114 8.12 3.64 17.96; C115 7.20 3.09 19.05; H116 8.09 4.74 17.94; H117 9.16 3.34 18.11; H118 7.81 3.31 16.97; H119 7.27 2.00 19.12; H120 7.57 3.43 20.03", "the surface after the step": "Hf55 4.20 4.68 16.74; O72 5.09 2.93 17.44; Hf74 4.91 1.45 16.07; O103 5.34 5.36 18.37; Zn106 6.65 3.88 18.17; C107 9.53 4.47 18.56; C108 8.52 3.36 18.27; H109 9.36 4.93 19.53; H110 10.56 4.08 18.57; H111 9.50 5.27 17.82; H112 8.61 2.55 19.00; H113 8.72 2.91 17.29"}}, {"sort": "scission of its Zn–Et bond", "equation": "ZnEt₂ → ZnEt* + Et*", "reacting_bonds": {"where_the_path's_search_began": "with the molecule's Zn brought to an OH bonded to two Hf, and its C to a Hf atom bonded to six O, across the bond between those", "bonds_to_form": ["Zn106–O77", "C115–Hf73"], "bonds_to_break": ["Zn106–C115"], "bonds_free_to_break_or_stay": ["O77–Hf73"]}, "outcome": "Two saddles were found on the path. The product has a lower form, which a learned potential found and DFT relaxed, and the way to it wasn't calculated. The reaction energy is that form's.", "values": [{"quantity": "barrier, from the bound molecule to the highest saddle", "eV": {"r²SCAN+rVV10": 0.53, "HSE06-D3(BJ)": 0.57, "optB88-vdW": 0.73, "rev-vdW-DF2": 0.66, "ωB97M-V": 0.56}, "agreement": "The slab's 5 methods with dispersion span 0.20 eV, or 38% of r²SCAN+rVV10's value."}, {"quantity": "energy of the highest saddle, from the reactants apart", "eV": {"r²SCAN+rVV10": -0.54, "HSE06-D3(BJ)": -0.59, "optB88-vdW": -0.28, "rev-vdW-DF2": -0.09, "ωB97M-V": -0.53}, "agreement": "The slab's 5 methods with dispersion agree on the sign, and span 0.50 eV, or 93% of r²SCAN+rVV10's value."}, {"quantity": "reaction energy with all the products on the surface, from the reactants apart", "eV": {"r²SCAN+rVV10": -0.72, "HSE06-D3(BJ)": -0.79, "optB88-vdW": -0.53, "rev-vdW-DF2": -0.3, "ωB97M-V": -0.75}, "agreement": "The slab's 5 methods with dispersion agree on the sign, and span 0.49 eV, or 68% of r²SCAN+rVV10's value."}], "notes": ["Where two minima follow each other on the path, the saddle between them wasn't located. They can differ in conformation or in bonding."], "states": [{"state": "saddle 2", "is": "a saddle", "energy_eV": -0.54, "lengths_Å": {"Zn106–O77": 2.01, "C115–Hf73": 2.39, "Zn106–C115": 2.52, "O77–Hf73": 2.22}, "angles_deg": {"C115–Zn106–O77": 78, "Hf73–O77–Zn106": 101, "Zn106–C115–Hf73": 83, "O77–Hf73–C115": 77}, "imaginary_wavenumber_per_cm": 54, "bonded_neighbours_Å": {"Hf73": "O76 2.07, O59 2.07, O63 2.07, O77 2.22, O66 2.23, O67 2.29, C115 2.39", "O77": "H105 0.97, Zn106 2.01, Hf73 2.22, Hf74 2.33", "Zn106": "C108 1.96, O77 2.01, O100 2.03", "C115": "H119 1.10, H120 1.10, C114 1.53, Hf73 2.39"}, "bader_charges_e": {"Hf73": 2.65, "O77": -1.3, "Zn106": 1.07, "C115": -0.48, "sum over the atoms from the gas": 0.05}, "gap_eV": {"r²SCAN+rVV10": 3.83, "HSE06-D3(BJ)": 4.74}, "dipole_e_Å": 0.33, "other_bonds_since_the_reactants": "O100–Zn106 formed"}, {"state": "the settled product", "bonded_neighbours_Å": {"Hf73": "O76 2.05, O63 2.06, O59 2.09, O77 2.24, O66 2.27, O67 2.30, C115 2.30", "O77": "H105 0.97, Zn106 1.99, Hf73 2.24, Hf74 2.34", "Zn106": "C108 1.94, O100 1.95, O77 1.99", "C115": "H120 1.10, H119 1.11, C114 1.54, Hf73 2.30"}, "bader_charges_e": {"Hf73": 2.63, "O77": -1.29, "Zn106": 1.06, "C115": -0.41}, "gap_eV": {"r²SCAN+rVV10": 3.62, "HSE06-D3(BJ)": 4.53}, "dipole_e_Å": 0.4}]}], "rates": {"about": "Rates are by transition-state theory, from each named method's energies on r²SCAN+rVV10's structures, with a value for each temperature. The spread is the range of the methods' logarithms. rev-vdW-DF2 and optB88-vdW are close kin, so their agreement shows little. Gases are ideal, with their translation, rigid rotation, symmetry number and spin. Calculated vibrations are r²SCAN+rVV10's harmonic ones, of the whole molecule and of the surface's light atoms that it engages. A small imaginary one counts as real, and any under 50 cm⁻¹ is raised to that. Estimated vibrations come from a rule of ours, which turns a gas's rigid motions into soft vibrations and is fitted to calculated ones, so their prefactors are only typical ones. On 919 calculated states, most of them outside that fit, it misses the free energy's thermal part by 12% on average (about 13-fold in a rate at 280 °C), and by far more with bulky ligands, so it's shifted to match a like calculated state where there is one. Every site is taken to cover 0.2 nm², to match the calculated one, to ignore its neighbours and to trap each molecule that strikes it while it's empty. Desorption follows from that by detailed balance. “At once” marks a constant over kT/h, about 10¹³ s⁻¹, where this theory fails and no spread is given. A reaction's rate is how fast an unreacted site is converted for good, if that were its only reaction. A product can fall back until its by-product leaves, or until a further step uses it up, which is assumed to take a second. Only the time that a site spends unreacted is counted, so a rate can exceed that step's. The rate includes the wait for a molecule, so it can't exceed the collisions, and methods that all reach that limit may still differ on the barrier. Tunnelling, other conformers and a weakly bound molecule's free gliding are left out, so the spread isn't the whole error. These are single steps on an ideal face, and not rates of growth.", "celsius": [150, 250, 350, 450], "gas_pressure_Pa": 10, "log10_collisions_with_a_site_per_second": [4.4, 4.3, 4.3, 4.2], "the_whole_molecule": {"vibrations": "calculated", "entropy_of_adsorption_J_per_mol_K_at_250_C_and_1_bar": -174, "desorption": {"log10_prefactor_per_second_at_250_C": 17.2, "arrhenius_activation_energy_eV_at_250_C": {"r²SCAN+rVV10": 0.98, "rev-vdW-DF2": 0.66, "optB88-vdW": 0.91, "HSE06-D3(BJ)": 1.07, "ωB97M-V": 1.01}, "log10_rate_constant_per_second": {"r²SCAN+rVV10": [5.5, 7.8, 9.3, 10.3], "rev-vdW-DF2": [9.3, 10.9, 11.9, 12.6], "optB88-vdW": [6.3, 8.4, 9.8, 10.8], "HSE06-D3(BJ)": [4.4, 6.9, 8.5, 9.7], "ωB97M-V": [5.2, 7.5, 9.1, 10.1], "spread": [4.9, 4.0, 3.4, 2.9]}}, "log10_share_of_sites_taken_if_it_did_not_react": {"r²SCAN+rVV10": [-1.2, -3.5, -5.0, -6.1], "rev-vdW-DF2": [-5.0, -6.5, -7.6, -8.3], "optB88-vdW": [-1.9, -4.1, -5.5, -6.5], "HSE06-D3(BJ)": [-0.3, -2.5, -4.2, -5.4], "ωB97M-V": [-0.9, -3.2, -4.8, -5.9], "spread": [4.7, 4.0, 3.4, 2.9]}}, "reactions": [{"equation": "O–H* + ZnEt₂ → O–ZnEt* + C₂H₆", "vibrations": "calculated", "over_its_transition_state_from_the_bound_molecule": {"log10_prefactor_per_second_at_250_C": 12.0, "arrhenius_activation_energy_eV_at_250_C": {"r²SCAN+rVV10": 0.51, "rev-vdW-DF2": 0.47, "optB88-vdW": 0.6, "HSE06-D3(BJ)": 0.61, "ωB97M-V": 0.73}, "log10_rate_constant_per_second": {"r²SCAN+rVV10": [5.9, 7.0, 7.8, 8.4], "rev-vdW-DF2": [6.4, 7.5, 8.2, 8.7], "optB88-vdW": [4.8, 6.2, 7.1, 7.8], "HSE06-D3(BJ)": [4.7, 6.1, 7.1, 7.7], "ωB97M-V": [3.3, 5.0, 6.1, 6.9], "spread": [3.1, 2.5, 2.1, 1.8]}}, "log10_reverse_rate_constant_per_second": {"r²SCAN+rVV10": [-7.2, -3.5, -1.0, 0.9], "rev-vdW-DF2": [-6.1, -2.6, -0.2, 1.5], "optB88-vdW": [-7.2, -3.5, -0.9, 0.9], "HSE06-D3(BJ)": [-7.7, -3.9, -1.3, 0.6], "ωB97M-V": [-9.2, -5.1, -2.3, -0.3], "spread": [3.1, 2.5, 2.1, 1.8]}, "desorption_of_its_by_product": {"log10_prefactor_per_second_at_250_C": 14.6, "arrhenius_activation_energy_eV_at_250_C": {"r²SCAN+rVV10": 0.2, "optB88-vdW": 0.19, "HSE06-D3(BJ)": 0.19, "ωB97M-V": 0.22}, "log10_rate_constant_per_second": {"r²SCAN+rVV10": [12.2, 12.6, 12.9, 13.1], "rev-vdW-DF2": ["at once", "at once", "at once", "at once"], "optB88-vdW": [12.3, 12.8, 13.0, "at once"], "HSE06-D3(BJ)": [12.3, 12.7, 13.0, "at once"], "ωB97M-V": [11.9, 12.5, 12.8, 13.0]}}, "log10_chance_that_a_colliding_molecule_reacts_before_it_leaves": {"r²SCAN+rVV10": [-0.2, -0.8, -1.5, -2.0], "rev-vdW-DF2": [-2.9, -3.4, -3.7, -3.9], "optB88-vdW": [-1.5, -2.2, -2.7, -3.0], "HSE06-D3(BJ)": [-0.2, -0.8, -1.5, -1.9], "ωB97M-V": [-1.9, -2.6, -3.0, -3.3], "spread": [2.7, 2.6, 2.2, 2.0]}, "log10_rate_per_site_per_second_if_it_were_the_only_reaction": {"r²SCAN+rVV10": [4.2, 3.5, 2.8, 2.3], "rev-vdW-DF2": [1.4, 0.9, 0.6, 0.4], "optB88-vdW": [2.9, 2.1, 1.6, 1.3], "HSE06-D3(BJ)": [4.1, 3.5, 2.8, 2.3], "ωB97M-V": [2.4, 1.8, 1.3, 1.0], "spread": [2.8, 2.6, 2.2, 1.9]}}, {"equation": "ZnEt₂ → ZnEt* + Et*", "note": "By r²SCAN+rVV10 at 150 °C its product mostly falls back, so its rate rests on the assumed further step, and would be higher if that is quicker.", "vibrations": "calculated and estimated", "over_its_transition_state_from_the_bound_molecule": {"log10_prefactor_per_second_at_250_C": 12.0, "log10_rate_constant_per_second": {"r²SCAN+rVV10": [6.2, 7.3, 8.0, 8.6], "rev-vdW-DF2": [4.6, 6.0, 7.0, 7.6], "optB88-vdW": [3.8, 5.4, 6.4, 7.2], "HSE06-D3(BJ)": [5.7, 6.9, 7.7, 8.3], "ωB97M-V": [5.8, 7.0, 7.8, 8.3], "spread": [2.4, 1.9, 1.6, 1.4]}}, "log10_rate_per_site_per_second_if_it_were_the_only_reaction": {"r²SCAN+rVV10": [-5.5, -7.1, -8.3, -9.1], "rev-vdW-DF2": [-10.4, -11.1, -11.7, -12.0], "optB88-vdW": [-7.7, -9.0, -9.8, -10.5], "HSE06-D3(BJ)": [-4.9, -6.5, -7.7, -8.6], "ωB97M-V": [-5.1, -6.9, -8.0, -8.9], "spread": [5.5, 4.6, 4.0, 3.4]}}]}, "run_times": ["placing of the adsorbate's starts, by geometry alone: 3 s on 4 vCPUs (AMD EPYC).", "relaxations with a learned potential, and not DFT, 2 runs (120 atoms): 2 to 56 s each on one shared H100.", "anneals by molecular dynamics, and relaxations with a learned potential, and not DFT, 3 runs (112 to 120 atoms): 43 to 61 s each on one shared H100.", "search for poses with the learned potential PET-MAD-S 1.6.0 and D3 (120 atoms): 1,313 s on 16 vCPUs (AMD EPYC).", "r²SCAN+rVV10 relaxation, with the learned potential PET-MAD choosing the steps, 13 runs (105 to 120 atoms): 51 to 266 s each on 16 vCPUs (AMD EPYC, Intel Xeon).", "r²SCAN+rVV10 single point, with a search for lower electronic states, 18 runs (105 to 120 atoms): 91 to 722 s each on 16 vCPUs (AMD EPYC, Intel Xeon).", "r²SCAN+rVV10 relaxation of a molecule in the DFT code, with the learned potential PET-MAD choosing the steps, 2 runs (8 to 15 atoms): 22 to 23 s each on 8 vCPUs (AMD EPYC).", "r²SCAN+rVV10 single point of a molecule in the DFT code, with a search for lower electronic states, 2 runs (8 to 15 atoms): 21 to 36 s each on 8 vCPUs (AMD EPYC).", "search for the step's paths with the learned potential PET-MAD and D3(BJ), 2 runs (120 atoms): 4,237 to 4,285 s each on 16 vCPUs (AMD EPYC, Intel Xeon).", "first guesses at the step's saddles with the learned potential PET-MAD and D3(BJ), 2 runs (120 atoms): 369 to 450 s each on 16 vCPUs (AMD EPYC, Intel Xeon).", "searches for saddles and their ends with a learned potential, and not DFT, 6 runs (120 atoms): 48 to 259 s each on one shared H100.", "turning groups about their bonds, with no energies, 2 runs: 2 to 3 s each on 4 vCPUs (Intel Xeon).", "checks of the proposed structures with the learned potential PET-MAD and D3(BJ), 2 runs (120 atoms): 360 to 1,212 s each on 8 vCPUs (AMD EPYC).", "r²SCAN+rVV10 search for saddles and their ends in the DFT code, with the learned potential PET-MAD choosing the steps, 2 runs (120 atoms): 3,115 to 4,361 s each on 32 vCPUs (AMD EPYC, Intel Xeon).", "rev-vdW-DF2 single point, with a search for lower electronic states, 4 runs (105 to 120 atoms): 53 to 245 s each on 16 vCPUs (AMD EPYC, Intel Xeon).", "optB88-vdW single point, with a search for lower electronic states, 4 runs (105 to 120 atoms): 46 to 267 s each on 16 vCPUs (AMD EPYC, Intel Xeon).", "HSE06-D3(BJ) single point, with a search for lower electronic states, 3 runs (112 to 120 atoms): 475 to 622 s each on 16 vCPUs (AMD EPYC, Intel Xeon).", "ωB97M-V single point, with a search for lower electronic states, 3 runs (112 to 120 atoms): 2,500 to 6,745 s each on 16 vCPUs (AMD EPYC, Intel Xeon).", "rev-vdW-DF2 single point of a molecule in the DFT code, with a search for lower electronic states, 2 runs (8 to 15 atoms): 22 to 25 s each on 8 vCPUs (AMD EPYC).", "optB88-vdW single point of a molecule in the DFT code, with a search for lower electronic states, 2 runs (8 to 15 atoms): 22 to 24 s each on 8 vCPUs (AMD EPYC).", "HSE06-D3(BJ) single point of a molecule in the DFT code, with a search for lower electronic states, 2 runs (8 to 15 atoms): 21 to 33 s each on 8 vCPUs (AMD EPYC).", "ωB97M-V single point of a molecule in the DFT code, with a search for lower electronic states, 2 runs (8 to 15 atoms): 55 to 82 s each on 8 vCPUs (AMD EPYC).", "HSE06-D3(BJ) single point, with a search for lower electronic states (105 atoms): 24 s on one H200.", "ωB97M-V single point, with a search for lower electronic states (105 atoms): 50 s on one H200.", "rev-vdW-DF2 single points on 4 structures in the DFT code, with a search for lower electronic states, 2 runs (120 atoms): 271 to 371 s each on 16 vCPUs (AMD EPYC, Intel Xeon).", "optB88-vdW single points on 4 structures in the DFT code, with a search for lower electronic states, 2 runs (120 atoms): 254 to 388 s each on 16 vCPUs (AMD EPYC, Intel Xeon).", "HSE06-D3(BJ) single points on 4 structures in the DFT code, with a search for lower electronic states, 2 runs (120 atoms): 2,343 to 2,506 s each on 16 vCPUs (AMD EPYC).", "ωB97M-V single points on 4 structures in the DFT code, with a search for lower electronic states, 2 runs (120 atoms): 7,521 to 21,892 s each on 16 vCPUs (AMD EPYC, Intel Xeon).", "r²SCAN+rVV10 force constants by finite differences in the DFT code, 9 runs (105 to 120 atoms): 361 to 2,741 s each on 16 vCPUs (AMD EPYC, Intel Xeon).", "r²SCAN+rVV10 force constants by finite differences in the DFT code, 2 runs (8 to 15 atoms): 404 to 476 s each on 8 vCPUs (AMD EPYC, Intel Xeon)."]}